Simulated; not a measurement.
{"formula": "Y4RuZn3", "space_group": "P4/mmm", "property": "Bader charges", "method": {"name": "r²SCAN, with Bader's analysis of the density", "program": "our DFT code", "known_error": "In our tests on over 100 crystals, our DFT code's and VASP's mean charges of an element differed by 0.01 e in the median, and by about 0.3 e at most, in perchlorates, where our DFT code's match a calculation with all the electrons."}, "notes": ["Sites are numbered by element in the order of the structure's list, and are given only where an element's atoms differ by 0.05 e or more.", "A Bader charge is not an oxidation state: in a salt it's usually smaller, and in an alloy it also counts how the atoms share the space.", "Our own script averages the atoms' charges, and gives any maximum of the density on a bond between two like atoms of a non-metal or metalloid to those atoms.", "Electrons between the atoms, as in an electride, count as an atom's unless the density has a maximum there."], "structure": {"cell": {"a": 3.511, "c": 14.205}, "sites": [["Y", "2g", 0, 0, 0.1142], ["Y", "2g", 0, 0, 0.3722], ["Ru", "1c", 0.5, 0.5, 0], ["Zn", "1d", 0.5, 0.5, 0.5], ["Zn", "2h", 0.5, 0.5, 0.2465]], "relaxed_in": "r²SCAN", "starting_structure": "a calculated one from the Alexandria database"}, "values": {"mean_charges_e": {"Y": 1.5, "Ru": -1.88, "Zn": -1.37}, "charges_of_unlike_sites_e": {"Y1": 1.52, "Y2": 1.47, "Zn1": -1.46, "Zn2": -1.32}, "mean_basin_volumes_Å3": {"Y": 16.7, "Ru": 28.0, "Zn": 26.7}}, "ground_state": {"method": "r²SCAN", "program": "our DFT code", "energy_above_hull_meV_per_atom": 11, "magnetic_order": "none"}, "run_times": {"this_property": ["Our DFT code, r²SCAN single point with Bader charges (8 atoms, 512 k-points): 38 s on 4 vCPUs (Intel Xeon)."]}}